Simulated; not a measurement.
{"formula": "Tl2GeTe3", "space_group": "Pnma", "property": "electric field gradients and quadrupole couplings", "method": {"name": "r²SCAN+rVV10", "program": "dft", "known_error": "In our tests on 74 crystals, 83 quadrupole couplings of various elements lay typically 10% from the measured ones, and within 25% four times in five, though small ones can be far off."}, "notes": ["The gradients are for atoms at rest. Vzz is the tensor's principal value of largest size. A coupling is the size of eQVzz/h, for the isotope's tabulated quadrupole moment Q (Stone, IAEA, INDC(NDS)-0833, 2021). A site's number counts its element's sites in the structure's order.", "Spin–orbit coupling is left out, which can move the gradients at and beside Tl and Te. In our tests it moved some heavy elements' by next to nothing, and Bi's in Bi₂Se₃ by over half.", "We haven't compared a gradient at Tl1 and Tl2 with measurement, so the known error doesn't cover it.", "The remaining notes are on the crystal's structure and ground state.", "Without spin–orbit coupling, a narrow gap in r²SCAN+rVV10 of a compound of Sb, Te, Hg or Tl can be too wide as well as too narrow.", "With spin–orbit coupling a gap in r²SCAN+rVV10 is usually too narrow, so it needn't be nearer the real one than the gap without."], "caution": "The crystal's structure or ground state is in some doubt; see the notes after the results.", "structure": {"cell": {"a": 8.357, "b": 21.627, "c": 8.59}, "sites": [["Tl", "8d", 0.1712, 0.1682, 0.0212], ["Tl", "8d", 0.2208, 0.008, 0.9539], ["Ge", "8d", 0.1676, 0.1675, 0.5114], ["Te", "4c", -0.0032, 0.25, 0.6712], ["Te", "4c", 0.3272, 0.25, 0.3413], ["Te", "8d", 0.0102, 0.09, 0.3353], ["Te", "8d", 0.1318, 0.609, 0.1878]], "relaxed_in": "r²SCAN+rVV10", "starting_structure": "a calculated one from the Materials Project"}, "values": {"sites": {"Tl1": {"Vzz_1e21_V_per_m2": 6.66, "asymmetry": 0.76}, "Tl2": {"Vzz_1e21_V_per_m2": 15.1, "asymmetry": 0.17}, "Ge": {"Vzz_1e21_V_per_m2": 3.49, "asymmetry": 0.45, "Vzz_axis": "at 79° to its shortest bond (to Te)", "isotope": "73Ge", "quadrupole_coupling_size_MHz": 16.5, "highest_NQR_line_MHz": 2.71}, "Te1": {"Vzz_1e21_V_per_m2": -58.4, "asymmetry": 0.65}, "Te2": {"Vzz_1e21_V_per_m2": -45.2, "asymmetry": 0.48}, "Te3": {"Vzz_1e21_V_per_m2": 47.6, "asymmetry": 0.04}, "Te4": {"Vzz_1e21_V_per_m2": 42.0, "asymmetry": 0.21}}}, "ground_state": {"method": "r²SCAN+rVV10", "program": "dft", "energy_above_hull_meV_per_atom": 0, "magnetic_order": "none"}, "notes_on_the_results": {"notes": ["By Löwdin's projections, Ge's p orbital along the axis of Vzz holds 0.79 electrons, and the two across it 0.82 each on average. These counts move charge from anions to cations, so they compare only between sites with like neighbours, and to about 0.03 electron. In our tests an imbalance of under 0.2 electron followed the gradient poorly.", "The remaining notes are on the crystal's structure and ground state.", "Learned potentials relaxed some other structures of this formula and put them higher, and DFT didn't calculate them, so one may still be lower.", "The ground state's band edges weren't searched for again with spin–orbit coupling, so its gap with that may be too wide."]}, "run_times": {"this_property": ["r²SCAN+rVV10 single point with electric field gradients (48 atoms, 32 k-points): 93 s on 16 vCPUs (Intel Xeon).", "r²SCAN+rVV10 single point (48 atoms, 32 k-points): 1.8 min on 16 vCPUs (Intel Xeon).", "Together these used 54 vCPU-minutes."]}}